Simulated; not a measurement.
{"material": "amorphous SiO₂/largely crystalline HfO₂ with an oxide layer of 75% Ca and 25% Li", "family": "dipole layers between amorphous silica and largely crystalline hafnia", "design": {"dopant": "Ca", "codopant": "Li", "share": 25}, "added_cations_1e14_per_cm2": {"Ca": 5.44, "Li": 1.81}, "method": "Learned potentials made this structure. NEP89 quenched the two films, and PET-MAD relaxed them, and then, with every mass set to 25 u, melted the middle of the stack at 5000 K, held it at 3200 K for 4.5 ps, cooled it to 1400 K in 9 ps and then to 100 K, and relaxed it. r²SCAN at 500 eV (PAW, Γ point, dipole correction) then relaxed it for up to 12 steps, towards 0.12 eV/Å. Atoms tagged 0 stayed where the potentials put them, and those tagged 2 moved as one body. The undoped stacks' and crystalline oxides' values were calculated beforehand in the DFT code, with the same PAW files. A threshold shift is the vacuum step of a blank, which is the same stack with a layer of HfO₂, less this stack's.", "check_against_measurements": "This method missed its check: for six elements, differences between mean shifts were 0.32 V off, where 0.25 was allowed and predicting no change gives 0.44. That supports a large change's direction, and not its size. The other quantities are unchecked. No measured shift was compared for Ca. No measured shift was compared for Li.", "limits": "There is no silicon channel, gate metal or fixed charge, and the layer was put at the interface by hand. The potentials have no explicit long-range electrostatics. PET-MAD's energies favour large dipoles more than r²SCAN's do, so it probably exaggerates differences between layers. The slab's free faces can set its gap. The melt's height is fixed by an assumed volume for each oxide, which the added thickness mostly repeats.", "note": "This is one small glass. Its step scatters from glass to glass by 0.6 to 1.2 V, depending on the layer, so only the mean of many is a prediction. A state's shares are as the DFT code divides it among the atoms, and another division would give other shares.", "zero_of_the_shifts": "The blank only adds HfO₂ to HfO₂, which should shift nothing, yet its vacuum step lies 0.26 ± 0.05 V from that of the stack with no layer, for an unknown cause. So the zero of these shifts is unsure by about that much, and those from the blank were mostly more negative than the measured ones.", "threshold_shift_of_all_cells_V": {"mean": -0.834, "standard_error": 0.082, "cells": 124, "mean_from_the_stack_with_no_layer": -0.563}, "r2SCAN": {"vacuum_step_hafnia_less_silica_eV": -1.354, "slab_gap_eV": 3.853, "highest_filled_state_shares": {"O": 0.93, "Si": 0.0, "Hf": 0.05, "Li": 0.0, "Ca": 0.02}, "lowest_empty_state_shares": {"O": 0.39, "Si": 0.0, "Hf": 0.61, "Li": 0.0, "Ca": 0.0}, "threshold_shift_V": 0.62, "largest_force_left_eV_per_angstrom": 0.083, "dopants": {"Ca": {"effective_coordination_number": 4.85, "oxygen_bond_angstrom": 2.353, "share_of_its_oxygens_on_Si": 0.52, "share_of_its_oxygens_on_Hf": 0.68}, "Li": {"effective_coordination_number": 3.57, "oxygen_bond_angstrom": 1.974, "share_of_its_oxygens_on_Si": 0.5, "share_of_its_oxygens_on_Hf": 0.5}}, "Si_O_Si_bridges": 43, "oxygens_on_one_Si": 11, "O_O_bonds": 0}, "structure_from_the_learned_potentials": {"cell_angstrom": [10.5, 10.5, 28.0], "elements": "O O Si O O O O O O O Si O O O Si Si O O Si Si O O Si Si O O Si O Si Si O Si Si Si Si Si O Si Si O Si O Si O O O O O Si O O O O O O Si O O O O O O O Si O O Si O O O O O O Hf Hf Hf O O O Hf O O O O O Hf O O O Hf Hf Hf O O O Hf O O O O O Hf O O O O O O O Hf O O O O Hf O Hf O O Hf Hf O O O Hf O O O O O Hf O Hf Hf Hf Hf O Hf O O O Hf O Hf Li Li Ca Ca Ca Ca O Ca O Ca O O O O O", "tags": "101000101101001011110110100000111000111111111010111100001000001000010111221122212111221111121222212112122121221211111212211122222221111211122221111111111111111", "positions_angstrom": [[8.551, 8.996, 9.902], [10.096, 2.97, 6.005], [1.516, 9.685, 11.313], [10.276, 7.886, 8.128], [8.275, 9.634, 7.485], [0.673, 5.413, 7.247], [7.835, 3.369, 10.177], [6.567, 9.819, 5.34], [1.148, 6.265, 9.675], [1.474, 0.07, 12.688], [7.968, 6.648, 6.354], [7.153, 3.491, 13.342], [10.433, 0.871, 7.549], [6.603, 4.826, 8.346], [8.227, 6.113, 12.126], [10.237, 1.318, 5.995], [7.046, 4.896, 15.83], [0.033, 0.81, 15.34], [8.346, 10.499, 10.636], [2.27, 5.467, 10.523], [8.426, 7.992, 5.498], [4.646, 4.523, 13.497], [5.645, 3.564, 12.651], [3.906, 7.888, 7.904], [3.394, 6.493, 11.035], [9.047, 0.356, 5.37], [1.273, 0.52, 8.38], [5.052, 3.951, 6.524], [8.095, 9.594, 5.872], [8.754, 8.41, 8.437], [5.626, 4.031, 11.049], [4.075, 7.952, 10.959], [3.06, 2.672, 9.578], [2.573, 0.771, 5.841], [4.541, 2.48, 6.975], [5.128, 10.182, 6.005], [3.049, 9.171, 11.377], [0.169, 4.04, 11.987], [9.714, 8.769, 12.512], [8.529, 7.701, 12.185], [6.779, 4.562, 9.994], [5.323, 8.156, 11.889], [7.974, 4.425, 14.523], [2.865, 4.292, 9.611], [1.628, 4.787, 11.871], [2.347, 10.496, 7.276], [6.799, 0.08, 10.868], [4.578, 6.407, 7.755], [9.248, 2.782, 9.709], [10.459, 3.141, 10.685], [7.358, 5.915, 10.75], [9.058, 1.173, 9.774], [7.896, 7.128, 7.923], [5.435, 1.147, 6.687], [3.135, 2.264, 6.179], [9.962, 4.317, 6.967], [9.131, 10.225, 12.057], [4.354, 2.448, 8.582], [2.32, 7.533, 7.665], [6.473, 6.124, 5.997], [8.878, 5.3, 6.244], [1.109, 0.936, 5.16], [4.297, 8.378, 9.387], [0.96, 6.769, 8.14], [9.624, 3.639, 8.414], [4.681, 8.892, 6.89], [5.628, 5.337, 7.148], [1.791, 2.004, 8.812], [3.78, 10.468, 5.081], [0.489, 8.449, 11.54], [8.335, 2.919, 15.395], [1.198, 10.185, 9.773], [5.64, 5.732, 20.908], [6.894, 2.23, 22.49], [8.327, 3.913, 17.331], [8.737, 0.386, 16.938], [8.363, 5.734, 21.095], [5.64, 2.231, 20.908], [5.602, 0.481, 22.864], [5.869, 9.08, 18.751], [5.601, 7.487, 22.864], [7.58, 9.805, 18.262], [4.799, 0.507, 19.127], [9.537, 3.94, 19.29], [0.348, 3.983, 22.856], [9.479, 7.482, 21.383], [9.731, 7.536, 19.34], [2.261, 1.769, 17.999], [4.271, 6.048, 16.945], [3.56, 0.502, 17.23], [1.32, 9.993, 14.638], [6.897, 9.229, 22.49], [9.447, 5.653, 17.268], [3.115, 2.233, 21.104], [5.643, 9.227, 20.906], [9.477, 3.982, 21.382], [0.348, 0.482, 22.857], [4.256, 7.506, 19.247], [8.364, 9.231, 21.096], [1.389, 7.091, 17.959], [6.784, 4.295, 18.548], [4.227, 7.485, 21.394], [10.232, 8.648, 14.029], [8.044, 7.48, 22.913], [2.789, 3.982, 22.916], [2.959, 0.412, 15.341], [5.601, 3.985, 22.865], [4.414, 3.947, 19.222], [8.042, 3.982, 22.908], [1.64, 9.231, 22.49], [10.009, 2.572, 17.17], [0.347, 7.482, 22.857], [6.724, 7.252, 18.398], [9.592, 4.818, 14.686], [5.417, 5.813, 18.712], [7.541, 1.972, 17.852], [0.609, 2.429, 18.818], [0.391, 5.726, 20.9], [1.865, 3.512, 15.345], [1.641, 5.73, 22.488], [6.896, 5.732, 22.489], [4.689, 9.169, 17.076], [2.103, 8.182, 15.498], [10.141, 0.483, 19.094], [9.478, 0.483, 21.384], [3.112, 9.235, 21.104], [2.788, 0.483, 22.919], [3.113, 5.734, 21.102], [0.387, 2.23, 20.902], [8.044, 0.481, 22.911], [4.229, 0.483, 21.395], [7.56, 0.073, 15.541], [3.112, 7.792, 17.202], [0.431, 9.115, 18.713], [0.189, 5.691, 18.81], [4.229, 3.985, 21.393], [2.287, 9.537, 18.07], [5.794, 2.394, 18.742], [1.533, 4.247, 18.596], [0.39, 9.228, 20.902], [8.361, 2.231, 21.096], [1.642, 2.232, 22.488], [2.787, 7.482, 22.917], [0.041, 2.896, 15.126], [6.912, 8.485, 11.127], [8.398, 7.922, 18.005], [5.465, 6.131, 14.741], [2.823, 2.939, 13.241], [10.436, 7.003, 15.634], [4.779, 0.419, 11.504], [0.366, 2.954, 13.138], [3.143, 3.829, 17.128], [9.892, 9.071, 17.025], [6.378, 1.751, 14.99], [3.253, 2.03, 11.019], [7.506, 5.864, 13.56], [4.852, 2.127, 16.951], [5.103, 2.057, 12.999], [9.546, 5.198, 12.019]]}, "structure_after_r2SCAN": {"cell_angstrom": [10.5, 10.5, 28.0], "elements": "O O Si O O O O O O O Si O O O Si Si O O Si Si O O Si Si O O Si O Si Si O Si Si Si Si Si O Si Si O Si O Si O O O O O Si O O O O O O Si O O O O O O O Si O O Si O O O O O O Hf Hf Hf O O O Hf O O O O O Hf O O O Hf Hf Hf O O O Hf O O O O O Hf O O O O O O O Hf O O O O Hf O Hf O O Hf Hf O O O Hf O O O O O Hf O Hf Hf Hf Hf O Hf O O O Hf O Hf Li Li Ca Ca Ca Ca O Ca O Ca O O O O O", "tags": "101000101101001011110110100000111000111111111010111100001000001000010111221122212111221111121222212112122121221211111212211122222221111211122221111111111111111", "positions_angstrom": [[8.506, 9.024, 9.876], [10.096, 2.97, 6.005], [1.492, 9.775, 11.324], [10.276, 7.886, 8.128], [8.275, 9.634, 7.485], [0.673, 5.413, 7.247], [7.8, 3.457, 10.217], [6.567, 9.819, 5.34], [1.09, 6.269, 9.676], [1.404, 0.243, 12.634], [7.968, 6.648, 6.354], [6.996, 3.704, 13.267], [10.433, 0.871, 7.549], [6.603, 4.826, 8.346], [8.174, 6.231, 12.03], [10.237, 1.318, 5.995], [6.784, 5.225, 15.682], [-0.218, 1.166, 15.341], [8.218, 10.534, 10.547], [2.211, 5.466, 10.516], [8.426, 7.992, 5.498], [4.477, 4.693, 13.392], [5.493, 3.726, 12.585], [3.906, 7.888, 7.904], [3.285, 6.528, 11.055], [9.047, 0.356, 5.37], [1.273, 0.52, 8.38], [5.052, 3.951, 6.524], [8.095, 9.594, 5.872], [8.754, 8.41, 8.437], [5.53, 4.139, 10.977], [4.0, 7.969, 10.988], [3.045, 2.691, 9.56], [2.573, 0.771, 5.841], [4.541, 2.48, 6.975], [5.128, 10.182, 6.005], [3.022, 9.233, 11.404], [0.056, 4.077, 11.94], [9.628, 8.93, 12.457], [8.512, 7.804, 12.115], [6.737, 4.631, 9.98], [5.225, 8.072, 11.986], [7.764, 4.688, 14.438], [2.835, 4.314, 9.592], [1.537, 4.781, 11.838], [2.347, 10.496, 7.276], [6.664, 0.022, 10.796], [4.578, 6.407, 7.755], [9.162, 2.805, 9.692], [10.371, 3.095, 10.696], [7.298, 6.026, 10.667], [8.873, 1.216, 9.658], [7.896, 7.128, 7.923], [5.435, 1.147, 6.687], [3.135, 2.264, 6.179], [9.962, 4.317, 6.967], [9.05, 10.362, 11.947], [4.354, 2.448, 8.582], [2.32, 7.533, 7.665], [6.473, 6.124, 5.997], [8.878, 5.3, 6.244], [1.109, 0.936, 5.16], [4.271, 8.36, 9.413], [0.96, 6.769, 8.14], [9.624, 3.639, 8.414], [4.681, 8.892, 6.89], [5.628, 5.337, 7.148], [1.786, 2.013, 8.791], [3.78, 10.468, 5.081], [0.457, 8.553, 11.59], [8.108, 3.238, 15.36], [1.18, 10.198, 9.768], [5.328, 6.205, 20.827], [6.583, 2.703, 22.408], [8.041, 4.342, 17.249], [8.471, 0.836, 16.84], [8.051, 6.208, 21.013], [5.329, 2.704, 20.826], [5.291, 0.955, 22.783], [5.581, 9.561, 18.677], [5.289, 7.96, 22.782], [7.281, 10.277, 18.192], [4.483, 0.981, 19.052], [9.222, 4.409, 19.208], [0.036, 4.456, 22.774], [9.167, 7.956, 21.301], [9.436, 7.998, 19.255], [1.961, 2.219, 17.934], [4.007, 6.492, 16.872], [3.251, 0.96, 17.151], [1.074, 10.35, 14.607], [6.585, 9.702, 22.408], [9.142, 6.1, 17.177], [2.803, 2.706, 21.022], [5.332, 9.701, 20.825], [9.166, 4.456, 21.3], [0.037, 0.955, 22.775], [3.934, 7.967, 19.159], [8.053, 9.705, 21.014], [1.092, 7.512, 17.824], [6.477, 4.755, 18.43], [3.915, 7.958, 21.312], [10.036, 8.958, 14.003], [7.733, 7.954, 22.831], [2.478, 4.456, 22.834], [2.677, 0.924, 15.224], [5.29, 4.458, 22.783], [4.117, 4.416, 19.151], [7.73, 4.456, 22.827], [1.328, 9.705, 22.408], [9.732, 3.004, 17.124], [0.036, 7.956, 22.775], [6.43, 7.728, 18.377], [9.384, 5.113, 14.629], [5.134, 6.278, 18.631], [7.22, 2.422, 17.753], [0.325, 2.892, 18.76], [0.079, 6.2, 20.818], [1.648, 3.898, 15.292], [1.329, 6.204, 22.407], [6.585, 6.206, 22.408], [4.398, 9.651, 17.006], [1.88, 8.624, 15.441], [9.84, 0.94, 19.012], [9.166, 0.957, 21.302], [2.801, 9.708, 21.022], [2.477, 0.956, 22.837], [2.802, 6.207, 21.021], [0.076, 2.704, 20.82], [7.732, 0.954, 22.83], [3.917, 0.957, 21.314], [7.271, 0.454, 15.483], [2.863, 8.225, 17.16], [0.129, 9.583, 18.629], [-0.128, 6.16, 18.728], [3.918, 4.458, 21.311], [1.984, 9.986, 17.974], [5.488, 2.862, 18.668], [1.221, 4.71, 18.526], [0.078, 9.701, 20.82], [8.049, 2.705, 21.014], [1.33, 2.705, 22.406], [2.475, 7.956, 22.836], [-0.167, 3.258, 15.116], [6.768, 8.52, 11.093], [8.096, 8.407, 17.919], [5.271, 6.48, 14.4], [2.683, 2.99, 13.317], [10.238, 7.362, 15.608], [4.715, 0.516, 11.587], [0.187, 3.059, 13.155], [2.864, 4.308, 17.082], [9.594, 9.507, 16.959], [6.088, 2.163, 15.057], [3.205, 2.068, 11.011], [7.35, 6.061, 13.414], [4.536, 2.588, 16.889], [4.978, 2.225, 12.992], [9.46, 5.266, 11.932]]}, "run_times": ["melt and quench of 2 cells with the learned potential PET-MAD, 64 runs (159 atoms): 1,928 to 5,851 s each on 4 vCPUs (AMD EPYC, Intel Xeon).", "r²SCAN relaxation, 124 runs (159 atoms): 124 to 1,254 s each on 16 vCPUs (AMD EPYC, Intel Xeon).", "HSE06 single point, 4 runs (159 atoms): 362 to 1,818 s each on 16 vCPUs (AMD EPYC, Intel Xeon)."]}